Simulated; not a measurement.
{"formula": "CaCO3", "space_group": "P-1", "property": "surface energy and band edges", "of": {"face": "(1 0 -1)", "termination": "2 O, with C at 0.26 Å beneath it as cut"}, "method": {"name": "r²SCAN on a slab, with HSE06 for the band edges that are marked so", "program": "dft", "known_error": "In our tests on ten faces, ionisation energies were on average 0.4 eV off in HSE06 and 0.8 in r²SCAN, and up to 1.1 and 1.7 too low (MgO), and seven faces' affinities 0.3 and 0.4 eV off on average, and up to 0.9 and 1.2; the surface energy is untested."}, "notes": ["The band edges are the crystal's own, and leave out the face's states in the gap.", "The cut breaks 12.2 Ca–O (2.36 to 2.40 Å) bonds per nm², for the two new faces together.", "The slab is bare and stoichiometric. A learned potential (PET-OMat) chose its cut and starting positions, from which r²SCAN relaxed it, with its middle held. A reconstruction may have been missed.", "The remaining notes are on the crystal's structure and ground state.", "The gap in r²SCAN is typically 20 to 30% too narrow, by our tests."], "caution": "Some of these results are doubtful; see the notes after them.", "structure": {"cell": {"a": 3.838, "b": 5.016, "c": 6.528, "alpha": 95.61, "beta": 106.39, "gamma": 90.37}, "sites": [["Ca", "2i", 0.1021, 0.3148, 0.2566], ["C", "2i", 0.4937, 0.198, 0.7489], ["O", "2i", 0.2033, 0.7334, 0.1098], ["O", "2i", 0.3176, 0.3827, 0.6415], ["O", "2i", 0.3809, 0.9534, 0.7098]], "relaxed_in": "r²SCAN", "starting_structure": "a calculated one from the Materials Project", "slab": {"atoms": 50, "thickness_A": 18.3, "surface_cell": {"a": 5.02, "b": 6.57, "gamma": 95.8}}}, "values": {"surface_energy_J_per_m2": 0.56, "ionisation_energy_eV": 6.69, "electron_affinity_eV": 1.21, "ionisation_energy_hse06_eV": 7.61, "electron_affinity_hse06_eV": 0.79, "gap_at_face_eV": 5.02, "filled_surface_states_above_valence_top_eV": 0.47, "tensile_surface_stress_averaged_over_directions_N_per_m": 0.5, "outer_atoms_move_out_from_slab_middle_A": {"O": -0.15}}, "measured": ["Measured on CaCO3 (R-3c): surface energy 0.23 J/m² (single crystal, solid-vapour)."], "ground_state": {"method": "r²SCAN", "program": "dft", "energy_above_hull_meV_per_atom": 7, "magnetic_order": "none"}, "notes_on_the_results": {"notes": ["The surface stress isn't converged with thickness: a thinner slab gives 0.2 N/m.", "The remaining notes are on the crystal's structure and ground state.", "The crystal lies 7 meV per atom above another structure of this formula, a measured one (COD 9000965) in space group R-3c."]}, "run_times": {"this_property": ["The learned potential PET-OMat, first guess at the structure, which DFT may not use (10 atoms): 10 s on 4 vCPUs (AMD EPYC).", "The learned potential PET-OMat, screening and relaxations of candidate slabs, 3 runs (at most 128 atoms): from 1.7 min (1 face) to 5.9 min (13 faces) on 16 vCPUs (Intel Xeon), summing to 9.8 min.", "r²SCAN relaxation in a fixed cell, 8 runs (cell with vacuum): from 14 s (30 atoms, 12 k-points, 6 steps) to 27 s (50 atoms, 12 k-points, 7 steps) on 16 vCPUs (AMD EPYC), summing to 2.6 min.", "r²SCAN single point, 8 runs (cell with vacuum): from 11 s (30 atoms, 16 k-points) to 27 s (60 atoms, 16 k-points) on 16 vCPUs (AMD EPYC), summing to 2.2 min.", "r²SCAN single point, 7 runs: from 7 s (10 atoms, 96 k-points) to 19 s (40 atoms, 4 k-points, cell with vacuum) on 4 vCPUs (AMD EPYC), summing to 94 s.", "r²SCAN single point with band energies, 4 runs (cell with vacuum): from 33 s (40 atoms, 24 k-points, bands at 46 k-points) to 58 s (60 atoms, 16 k-points, bands at 20 k-points) on 16 vCPUs (AMD EPYC), summing to 2.9 min.", "r²SCAN single point with band energies, 2 runs (10 atoms, bands at 1 k-point): 5 s (48 k-points) and 7 s (72 k-points) on 4 vCPUs (AMD EPYC).", "HSE06 single point with band energies (10 atoms, 48 k-points, bands at 3 k-points): 9 s on 16 vCPUs (AMD EPYC).", "HSE06 single point, 4 runs (cell with vacuum): from 22 s (30 atoms, 6 k-points) to 31 s (40 atoms, 4 k-points) on 16 vCPUs (AMD EPYC), summing to 1.9 min.", "Together these used 5.3 vCPU-hours.", "These runs were for 4 cuts of its faces together."]}}